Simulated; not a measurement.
{"formula": "Sr3V2O8", "space_group": "R-3m", "property": "point defect", "of": {"defect": "Sr vacancy", "site": ["Sr", "6c", 0, 0, 0.202]}, "method": {"name": "r²SCAN supercell at one k-point, searched from several starting structures in PBEsol, corrected for its size, and set against HSE06's band edges", "program": "VASP 6.6.1, with our DFT code for the band edges and the permittivity, and pydefect 0.10.1 for the correction"}, "notes": ["Only the nearest neighbours are listed, so longer bonds may be left out.", "The remaining notes are on the crystal's structure and ground state.", "In our tests on thirteen oxides of pentavalent V, the gap in r²SCAN was from 13% narrower than the measured one to 30% wider, and more often wider."], "caution": "Some of these results are doubtful; see the notes after them.", "structure": {"cell": {"a": 5.609, "c": 20.119}, "sites": [["Sr", "3a", 0, 0, 0], ["Sr", "6c", 0, 0, 0.202], ["V", "6c", 0, 0, 0.4061], ["O", "6c", 0, 0, 0.3219], ["O", "18h", 0.1659, 0.8341, 0.5652]], "relaxed_in": "r²SCAN", "starting_structure": "a calculated one from the Open Quantum Materials Database"}, "values": {"stable_charges": null, "transition_levels": null, "formation_energy_with_fermi_level_at_valence_band_top_eV": null, "formation_energy_with_fermi_level_in_mid_gap_eV": null}, "ground_state": {"method": "r²SCAN", "program": "our DFT code", "energy_above_hull_meV_per_atom": 0, "magnetic_order": "none"}, "notes_on_the_results": {"notes": ["Charges from +2 to −2 were calculated, in a supercell of 78 atoms whose images lie 9.7 Å apart. There, at one mean-value k-point, away from Γ, VASP relaxed 62 defect structures with PBEsol, and then, with r²SCAN, the best at each charge that the defect held. A relaxation stops, often at its first step in the second functional, once it is predicted to gain under 4 meV more in the first or 8 meV in the second, and that gain is counted. One that runs out of steps may have up to 50 meV left. The size correction (after Kumagai and Oba) uses a static permittivity taken as 9 to 76 by axis. In our DFT code's perturbation theory with r²SCAN a polar vibration is too near zero in frequency to fix the permittivity, and that vibration is taken as real and very soft. Of two sites it is on the one that is lowest at a charge of −2, by 1.54 eV in PBEsol. Its other charges were started only there, and on another site its levels may differ.", "The band edges are HSE06's, by our DFT code, 5.3 eV apart. Aligned by the mean electrostatic potential, HSE06's valence-band top lies 0.69 eV below r²SCAN's, and its conduction-band bottom 0.54 eV above r²SCAN's, whose gap is 4.06 eV with the supercell's settings. Unless it is said below, a deep level stays put while those edges move, so its depth changes by that edge's shift.", "The defect's levels aren't settled, since at a charge of +2 the whole cell rearranged. Started from the same rearrangement, the perfect supercell falls by 0.22 eV in PBEsol, so at the search's rough settings the crystal itself isn't stable.", "The study goes on without counting those runs of the defect, so none of the numbers below is settled. Started from the distortion around one of the defect's states, the perfect supercell falls by 0.22 eV in PBEsol, and each state's energy may hold a gain of that kind. As the Fermi level rises through the gap, the defect's charge goes from +2 to 0, then −2. (+2/0) lies 0.66 eV above the valence-band top and 4.63 eV below the conduction-band bottom. It takes more than one electron at once (negative U), and there the charge +1 lies 2.12 eV higher. (0/−2) isn't settled: at a charge of −1, not every starting structure settled in the search for a distortion that traps its hole. Whatever that state's energy, the charges 0 and −2 cross 0.99 eV above the valence-band top and 4.29 eV below the conduction-band bottom. The charge of 0 may not be stable at all, since the state at a charge of −1 may lie lower.", "At a charge of −2, its 10 nearest O (at first 2.41 to 2.87 Å away) move about 0.15 Å outwards. At a charge of 0, one O atom nearby moves 1.4 Å, and then has 1 O at 1.47 Å, while one other O atom moves 0.7 Å towards the site. At a charge of +2, one O atom nearby moves 1.4 Å, and then has 1 O at 1.46 Å, while 3 other O atoms move 0.7 to 0.8 Å, and 4 atoms have between them formed 2 O–O bonds of 1.46 Å.", "Formation energy, not settled: 0.02 eV with the Fermi level in mid-gap (2.01 eV at the valence-band top and −5.27 eV at the conduction-band bottom), under the conditions of growth that favour the defect most, with a chemical potential, counted from the element at 0 K, of −6.16 eV for Sr, in equilibrium with O₂ gas at 1000 K and 1 bar and solid Sr₂V₂O₇ from the Materials Project. Under the conditions that favour it least, it costs 4.19 eV more. Where the energy is below zero, the defect would form until it had moved the Fermi level.", "At a charge of +2 and 0 at least one starting structure didn't settle, or rearranged the whole cell, and is left out. At a charge of 0 or above, the vacancy's holes can bond the anions around it in many ways. So further starting structures brought those anions together, or moved one towards the empty site. The most promising new structures, if any, were also relaxed in r²SCAN, and count where it finds them clearly lower. A still lower one isn't ruled out. Not every starting structure settled in the search for a distortion that traps a hole at a charge of −2, so a lower state at a charge of −1 may have been missed.", "These further numbers aren't settled. Another state at a charge of +2 isn't counted, since the whole cell rearranged. If it is counted, then by r²SCAN's own states, at +2, +1, 0, −1 and −2, (−1/−2) lies 0.10 eV inside the valence band, and (+2/0) lies 0.90 eV above the valence-band top. A carrier in a wide orbital is counted from its band edge there, and moves with it from r²SCAN to HSE06. The energy of so spread a hole depends on the cell. At its one k-point, the perfect crystal's highest filled level lies 0.06 eV below the valence-band top. A rearranged cell's energy may include the 0.22 eV that the perfect supercell gains too. At a charge of −1 the search for a trapped hole found one that is bound by 0.86 eV, but without the hole that structure relaxes in PBEsol to 0.20 eV below the counted one at −2. The distortion that traps the hole costs 0.89 eV, so that its light would peak at 3.53 eV.", "The remaining notes are on the crystal's structure and ground state.", "The crystal's relaxation began in space group C2 with 13 atoms in the primitive cell, and ended within 0.03 Å of the higher symmetry of space group R-3m."], "on_the_method": {"known_error": "This sort of defect wasn't checked systematically, but donors' levels deeper than 0.1 eV were 0.4 eV from measured ones on average, and anion vacancies' 0.6 eV; formation energies were 0.5 eV off for Schottky and Frenkel pairs, nearly all in halides, and a like calculation of neutral oxygen vacancies was 0.8 eV off."}}, "run_times": {"this_property": ["Our DFT code, r²SCAN single point, 2 runs (13 atoms): 10 s (48 k-points) and 21 s (240 k-points) on 4 vCPUs (AMD EPYC).", "Our DFT code, HSE06 single point with band energies (13 atoms, 30 k-points, bands at 4 k-points): 50 s on 16 vCPUs (AMD EPYC).", "Our DFT code, r²SCAN single point with band energies (13 atoms, 100 k-points, bands at 4 k-points): 13 s on 4 vCPUs (AMD EPYC).", "Our DFT code, r²SCAN DFPT Γ-point phonons, permittivity and Born charges with their ground state (13 atoms, 48 k-points, further k-points of its own for the field's response): 27 s on 16 vCPUs (AMD EPYC).", "pydefect, finite-size charge corrections, 44 runs: 2 to 12 s each on 4 vCPUs, summing to 3.0 min.", "Its runs, timed or not, include those on the perfect crystal, and any on an element, but not those behind its hull of competing phases."]}}